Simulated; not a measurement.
{"formula": "NbWSe4", "space_group": "P-6m2", "property": "Bader charges", "method": {"name": "r²SCAN+rVV10, with Bader's analysis of the density", "program": "our DFT code", "known_error": "In our tests on over 100 crystals, our DFT code's and VASP's mean charges of an element differed by 0.01 e in the median, and by about 0.3 e at most, in perchlorates, where our DFT code's match a calculation with all the electrons."}, "notes": ["Sites are numbered by element in the order of the structure's list, and are given only where an element's atoms differ by 0.05 e or more.", "A Bader charge is not an oxidation state: in a salt it's usually smaller, and in an alloy it also counts how the atoms share the space.", "Our own script averages the atoms' charges, and gives any maximum of the density on a bond between two like atoms of a non-metal or metalloid to those atoms.", "Electrons between the atoms, as in an electride, count as an atom's unless the density has a maximum there.", "The values leave out spin–orbit coupling.", "The remaining notes are on the crystal's structure and ground state.", "r²SCAN+rVV10 can give a metal moments that are too large, or that the real one lacks, and can choose the wrong order."], "caution": "The crystal's structure or ground state is in some doubt; see the notes after the results.", "values": {"mean_charges_e": {"Nb": 1.49, "W": 1.2, "Se": -0.67}, "charges_of_unlike_sites_e": {"Se1": -0.59, "Se2": -0.76}, "mean_basin_volumes_Å3": {"Nb": 13.5, "W": 14.7, "Se": 25.2}}, "structure": {"cell": {"a": 3.38, "c": 13.05}, "sites": [["Nb", "1a", 0, 0, 0], ["W", "1d", "1/3", "2/3", 0.5], ["Se", "2g", 0, 0, 0.3746], ["Se", "2h", "1/3", "2/3", 0.1301]], "relaxed_in": "r²SCAN+rVV10", "starting_structure": "a calculated one from the Materials Project"}, "ground_state": {"method": "r²SCAN+rVV10", "program": "our DFT code", "energy_above_hull_meV_per_atom": 18, "magnetic_order": "antiferromagnetic"}, "notes_on_the_results": {"notes": ["The remaining notes are on the crystal's structure and ground state.", "In its magnetic order, a distortion shifts atoms by up to 0.01 Å, which is averaged out in the structure that is given.", "The ground state's bands, in r²SCAN+rVV10, touch or overlap only slightly, and that functional can close a real gap."]}, "run_times": {"this_property": ["Our DFT code, r²SCAN+rVV10 single point with Bader charges (24 atoms, 256 k-points, spin-polarised): 3.6 min on 16 vCPUs (AMD EPYC)."]}}